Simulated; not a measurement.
{"formula": "NbRh", "space_group": "Pmma", "property": "electric field gradients and quadrupole couplings", "method": {"name": "r²SCAN", "program": "dft", "known_error": "In our tests on 74 crystals, 83 quadrupole couplings of various elements lay typically 10% from the measured ones, and within 25% four times in five, though small ones can be far off."}, "notes": ["The gradients are for atoms at rest. Vzz is the tensor's principal value of largest size. A coupling is the size of eQVzz/h, for the isotope's tabulated quadrupole moment Q (Stone, IAEA, INDC(NDS)-0833, 2021). A site's number counts its element's sites in the structure's order."], "caution": "Some of these results are doubtful; see the notes after them.", "structure": {"cell": {"a": 13.683, "b": 2.843, "c": 4.826}, "sites": [["Nb", "2e", 0.25, 0, 0.0471], ["Nb", "4i", 0.0846, 0, 0.6704], ["Rh", "2f", 0.25, 0.5, 0.5345], ["Rh", "4j", 0.0826, 0.5, 0.1724]], "relaxed_in": "r²SCAN", "starting_structure": "a calculated one from the Materials Project"}, "values": {"sites": {"Nb1": {"Vzz_1e21_V_per_m2": 1.41, "asymmetry": 0.3, "Vzz_axis": "along b (towards a neighbouring Nb)", "isotope": "93Nb", "quadrupole_coupling_size_MHz": 10.9, "highest_NQR_line_MHz": 1.8}, "Nb2": {"Vzz_1e21_V_per_m2": -1.11, "asymmetry": 0.61, "Vzz_axis": "at 33° to its shortest bond (to Rh)", "isotope": "93Nb", "quadrupole_coupling_size_MHz": 8.55, "highest_NQR_line_MHz": 1.38}, "Rh1": {"Vzz_1e21_V_per_m2": -0.64, "asymmetry": 0.45}, "Rh2": {"Vzz_1e21_V_per_m2": 3.39, "asymmetry": 0.3}}}, "ground_state": {"method": "r²SCAN", "program": "dft", "energy_above_hull_meV_per_atom": 6, "magnetic_order": "none"}, "notes_on_the_results": {"notes": ["At Nb1, a coarser mesh of k-points changes the gradient by 8%.", "At Nb2, a coarser mesh of k-points changes the gradient by 7%.", "By Löwdin's projections, Nb1's d orbitals hold 4.22 electrons, and dxy + dx²−y² − (dxz + dyz)/2 − dz² is −0.11, with z along the axis of Vzz; Nb2's d orbitals hold 4.24 electrons, and dxy + dx²−y² − (dxz + dyz)/2 − dz² is +0.04, with z along the axis of Vzz. These counts move charge from anions to cations, so they compare only between sites with like neighbours, and to about 0.03 electron. A positive imbalance makes Vzz more positive, but uneven p orbitals, which aren't counted, often outweigh it.", "At Rh1 and Rh2, a coarser mesh of k-points may change the gradient by up to a quarter, or by 0.04 × 10²¹ V/m² where it is small.", "The remaining notes are on the crystal's structure and ground state.", "Another structure of this formula, a measured one (COD 2310202) in space group P4/mmm, lies 6 meV per atom below the crystal."]}, "run_times": {"this_property": ["r²SCAN single point with electric field gradients, 2 runs (12 atoms): 10 s (486 k-points) and 14 s (1,020 k-points) on 16 vCPUs (AMD EPYC).", "r²SCAN single point (12 atoms, 486 k-points): 15 s on 16 vCPUs (AMD EPYC).", "Together these used 10 vCPU-minutes."]}}